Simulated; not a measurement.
{"formula": "SrAg2SnSi", "space_group": "I4mm", "property": "Mössbauer parameters", "of": {"nucleus": "119Sn"}, "method": {"name": "r²SCAN", "program": "dft", "known_error": "In our tests its isomer shifts missed 27 measured ones by 0.12 mm/s on average, and its splittings were typically a quarter off, and too large for tin(II)."}, "notes": ["The parameters are for atoms at rest. Velocities are for the γ ray of 23.87 keV. The splitting has the sign of eQVzz, for the excited level's tabulated quadrupole moment Q of −132 mb (Stone, IAEA, INDC(NDS)-0833, 2021).", "The isomer shift is against CaSnO₃ or SnO₂, from the density at the nucleus by a straight line that is fitted to the measured shifts of 27 sites. How well it ranks similar crystals hasn't been tested.", "Spin–orbit coupling is left out, which can move the gradients at and beside Sn. In our tests it moved some heavy elements' by next to nothing, and Bi's in Bi₂Se₃ by over half."], "structure": {"cell": {"a": 4.526, "c": 11.129}, "sites": [["Sr", "2a", 0, 0, 0], ["Ag", "4b", 0, 0.5, 0.2322], ["Sn", "2a", 0, 0, 0.3827], ["Si", "2a", 0, 0, 0.6165]], "relaxed_in": "r²SCAN", "starting_structure": "a calculated one from the Open Quantum Materials Database"}, "values": {"sites": {"Sn": {"isomer_shift_mm_per_s": 1.91, "quadrupole_splitting_mm_per_s": -0.11, "Vzz_1e21_V_per_m2": 1.27, "asymmetry": 0, "Vzz_axis": "along c (towards a neighbouring Si)"}}}, "ground_state": {"method": "r²SCAN", "program": "dft", "energy_above_hull_meV_per_atom": 26, "magnetic_order": "none"}, "notes_on_the_results": {"notes": ["At Sn, a coarser mesh of k-points changes the quadrupole splitting by 0.01 mm/s.", "By Löwdin's projections, Sn's valence shell holds 1.40 s and 3.09 p electrons, of which the p orbital along the axis of Vzz holds 0.93 electrons, and the two across it 1.08 each on average. These counts move charge from anions to cations, so they compare only between sites with like neighbours, and to about 0.03 electron. In our tests an imbalance of under 0.2 electron followed the gradient poorly. In a few test crystals an s electron was worth about +3.6 mm/s of shift, and a p electron −0.4."]}, "run_times": {"this_property": ["r²SCAN single point with electric field gradients (5 atoms, 3,888 k-points): 13 s on 16 vCPUs (AMD EPYC).", "r²SCAN single point with electric field gradients (5 atoms, 1,600 k-points): 21 s on 4 vCPUs (AMD EPYC).", "r²SCAN single point (5 atoms, 864 k-points): 26 s on 4 vCPUs (AMD EPYC).", "Together these used 6.6 vCPU-minutes."]}}